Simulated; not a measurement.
{"formula": "La5O2NS4", "space_group": "C2/m", "property": "point defect", "of": {"defect": "S on O's site", "site": ["O", "4i", 0.4966, 0, 0.0857]}, "method": {"name": "r²SCAN supercell at one k-point, searched from several starting structures in PBEsol, relaxed in VASP, given its energies by single points in our DFT code, corrected for its size, and set against HSE06's band edges", "program": "VASP 6.6.1 for the supercells' structures, with our DFT code for their energies, our DFT code for the band edges and the permittivity, and pydefect 0.10.1 for the correction", "known_error": "This sort of defect wasn't checked systematically, but donors' levels deeper than 0.1 eV were 0.4 eV from measured ones on average, and anion vacancies' 0.6 eV; formation energies were 0.5 eV off for Schottky and Frenkel pairs, nearly all in halides, and a like calculation of neutral oxygen vacancies was 0.8 eV off. All those tests but the oxygen vacancies' had VASP's energies for the supercells, and not our DFT code's. The cells weren't relaxed again in our DFT code, which would usually change the energies only slightly."}, "notes": ["N₂ and O₂ are taken as no richer than at 1000 K and 1 bar, and all else is at 0 K.", "An electron that might trap itself beside it wasn't sought. Only the nearest neighbours are listed, so longer bonds may be left out.", "The remaining notes are on the crystal's structure and ground state.", "The gap in r²SCAN is typically 20 to 30% too narrow, by our tests."], "caution": "Some of these results are doubtful; see the notes after them.", "values": {"host_band_gap_eV": 2.27, "stable_charges": [0], "further_charges_may_be_stable": true, "transition_levels": [], "formation_energy_with_fermi_level_at_valence_band_top_eV": {"0": 1.01}, "formation_energy_with_fermi_level_in_mid_gap_eV": 1.01, "growth_for_these_energies": {"favours_the_defect": "most", "chemical_potentials_from_elements_at_0_K_eV": {"S": -2.42, "O": -4.73}, "in_equilibrium_with": ["solid La₃NS₃ from the Materials Project", "solid La₂OS₂ from the Materials Project"]}, "opposite_growth": {"chemical_potentials_from_elements_at_0_K_eV": {"S": -2.67, "O": -4.86}, "in_equilibrium_with": ["solid La₂O₂S from the Materials Project", "solid La₄N₂S₃ from the Materials Project"], "adds_to_formation_energy_eV": 0.13}}, "structure": {"cell": {"a": 15.784, "b": 4.097, "c": 16.79, "beta": 101.04}, "sites": [["La", "4i", 0.0165, 0, 0.1673], ["La", "4i", 0.0778, 0, 0.5933], ["La", "4i", 0.2667, 0, 0.2064], ["La", "4i", 0.3592, 0, 0.5859], ["La", "4i", 0.3756, 0, 0.9755], ["O", "4i", 0.1379, 0, 0.0964], ["O", "4i", 0.4966, 0, 0.0857], ["N", "4i", 0.0728, 0, 0.4504], ["S", "4i", 0.1785, 0, 0.9005], ["S", "4i", 0.2869, 0, 0.4058], ["S", "4i", 0.3424, 0, 0.7567], ["S", "4i", 0.453, 0, 0.2836]], "relaxed_in": "r²SCAN", "starting_structure": "a calculated one from the Materials Project"}, "ground_state": {"method": "r²SCAN", "program": "our DFT code", "energy_above_hull_meV_per_atom": 3, "magnetic_order": "none"}, "notes_on_the_results": {"notes": ["Charges from +2 to −2 were calculated, in a supercell of 72 atoms whose images lie 10.0 Å apart. There, at one mean-value k-point, away from Γ, VASP relaxed 15 defect structures with PBEsol, and then, with r²SCAN, the best at each charge that the defect held. A relaxation stops, often at its first step in the second functional, once it is predicted to gain under 4 meV more in the first or 8 meV in the second, and that gain is counted. One that runs out of steps may have up to 50 meV left. The size correction (after Kumagai and Oba) uses a static permittivity of 19 to 21 by axis. Of two sites it is on the one that is lowest at a charge of 0, by 0.43 eV in PBEsol. Its other charges were started only there, and on another site its levels may differ.", "Aligned by the mean electrostatic potential, HSE06's valence-band top lies 0.40 eV below r²SCAN's, and its conduction-band bottom 0.16 eV above r²SCAN's, whose gap is 1.71 eV with the supercell's settings. Unless it is said below, a deep level stays put while those edges move, so its depth changes by that edge's shift.", "The formation energies and levels are from single points in our DFT code with r²SCAN, at the same k-point, on the structures that VASP relaxed: the perfect cell's and the defect's at charges of +2 and 0, and also as the trapped hole distorts it. The elements' energies are our DFT code's too, as the chemical potentials are. The structures, the spins, the orbitals that decide which states count and the relaxation that follows a capture are VASP's. So are r²SCAN's own gap and band edges above.", "At a charge of 0, it has 4 La at 2.66 to 2.75 Å and 3 O at 3.08 to 3.19 Å, where O had 4 La at 2.39 to 2.45 Å and 3 O at 2.90 to 3.01 Å. At a charge of +1 the defect has the localised hole. It is shared by two N, which close from 3.10 to 2.90 Å and hold 28% of its orbital each.", "At a charge of +2 it or the atoms near it can rearrange, but the best such structure that was found misses being stable by 0.72 eV where it comes nearest: it has 1 O at 1.71 Å, where O had 4 La at 2.39 to 2.45 Å and 1 O at 2.90 Å, and lies 0.5 Å off the site, and one O atom has moved 0.7 Å towards the defect's site.", "These energies put the crystal 3 meV per atom above its competing phases of other formulas, which is within the functional's error, so it is taken as level with them, which narrows the chemical potentials' range or fixes them.", "The following capture's numbers are only for information, and aren't settled, since the energy of one of its two charges isn't. At a charge of +1 the defect can capture an electron from the conduction-band bottom, which frees 2.07 eV. The atoms then move, by 2.5 amu^½ Å in mass-weighted distance, and give 0.47 eV to phonons, so the emission peaks at 1.60 eV. Of that relaxation, 0.11 eV is the correction for the cell's size, mostly for the ions' polarisation beyond it. The motion and its forces are only those within the cell. By the forces that set off that motion, the phonons' mean energy is 38 meV, and so the Huang–Rhys factor is 13. That makes the band 0.31 eV wide at half its height in the cold, and 0.40 eV at 300 K. The two states' parabolas cross 1.4 eV up, which is the classical barrier to capture without light. Any error in HSE06's gap passes into these energies.", "Much of the conduction-band bottom lies on La, whose 4f levels r²SCAN misplaces, so the defect's levels are less sure than usual.", "At a charge of +1 no opposite charge draws the hole, and the perfect crystal may trap one about as deeply, as it did in about half of our other such cases. So that charge's energy and levels aren't settled. Whether a charge more positive than 0 is stable isn't known, since that turns on an energy that this method can't give.", "These numbers aren't settled, and are only for information. With the Fermi level at the valence-band top, the formation energy came out at 1.53 eV at a charge of +2 and 0.81 eV at +1. A localised carrier's energy is from an orbital of the distorted cell without it, and moves with its band edge from r²SCAN to HSE06. Counted from the valence-band top, the runs put the level (+1/0) at 0.20 eV."]}, "run_times": {"this_property": ["Our DFT code, r²SCAN single point, 5 runs: from 19 s (24 atoms, 24 k-points) to 5.7 min (72 atoms, 1 k-point) on 4 vCPUs (Intel Xeon), summing to 9.9 min.", "Our DFT code, HSE06 single point with band energies (24 atoms, 24 k-points, bands at 3 k-points): 4.4 min on 32 vCPUs (Intel Xeon).", "Our DFT code, r²SCAN single point with band energies (24 atoms, 40 k-points, bands at 4 k-points): 13 s on 16 vCPUs (Intel Xeon).", "Our DFT code, r²SCAN single point with band energies (24 atoms, 40 k-points, bands at 13 k-points): 2.0 min on 4 vCPUs (Intel Xeon).", "Our DFT code, r²SCAN DFPT Γ-point phonons, permittivity and Born charges with their ground state (24 atoms, 40 k-points, 160-point k-mesh for the field's response in a reduced basis): 66 min on 16 vCPUs (AMD EPYC).", "pydefect, finite-size charge corrections, 19 runs: 1 to 8 s each on 4 vCPUs, summing to 48 s.", "Its runs, timed or not, include those on the perfect crystal, and any on an element, but not those behind its hull of competing phases."]}}